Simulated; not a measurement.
{"formula": "Te2SeO7", "space_group": "Pmn2_1", "property": "point defect", "of": {"defect": "Sb on Te's site"}, "method": {"name": "HSE06 supercell at one k-point, with the atoms held where r²SCAN+rVV10 left them after a search in PBEsol, and corrected for its size", "program": "VASP 6.6.1, with our DFT code for the band gap and the permittivities, and pydefect 0.10.1 for the correction"}, "notes": ["Charges from +1 to −1 were calculated, in a supercell of 80 atoms whose images lie 11.3 Å apart. There, at one mean-value k-point, away from Γ, VASP relaxed nine defect structures with PBEsol, and then, with r²SCAN+rVV10, the best at each charge that the defect held. A relaxation stops, often at its first step in the second functional, once it is predicted to gain under 4 meV more in the first or 8 meV in the second, and that gain is counted. One that runs out of steps may have up to 50 meV left. The size correction (after Kumagai and Oba) uses a static permittivity of 12.2 to 15.3 by axis.", "Only the nearest neighbours are listed, so longer bonds may be left out.", "The remaining notes are on the crystal's structure and ground state.", "The gap in r²SCAN+rVV10 is typically 20 to 30% too narrow, by our tests."], "caution": "Some of these results are doubtful; see the notes after them.", "values": {"host_band_gap_eV": 4.55, "stable_charges": [1, -1], "transition_levels": [{"charges": "+1/-1", "above_valence_band_eV": 1.83, "below_conduction_band_eV": 2.72}]}, "structure": {"cell": {"a": 8.577, "b": 7.371, "c": 4.768}, "sites": [["Te", "4b", 0.2062, 0.1709, 0], ["Se", "2a", 0, 0.4595, 0.4315], ["O", "2a", 0, 0.103, 0.1293], ["O", "2a", 0, 0.3027, 0.6792], ["O", "2a", 0, 0.6649, 0.5561], ["O", "4b", 0.1588, 0.431, 0.2363], ["O", "4b", 0.2147, 0.9165, 0.8469]], "relaxed_in": "r²SCAN+rVV10", "starting_structure": "a calculated one from the Open Quantum Materials Database"}, "ground_state": {"method": "r²SCAN+rVV10", "program": "our DFT code", "energy_above_hull_meV_per_atom": 37, "magnetic_order": "none"}, "notes_on_the_results": {"notes": ["VASP then ran HSE06 on four of the defect's structures and on the perfect cell, with the atoms held. Those are the states that were stable in r²SCAN or might become so, and the hybrid hasn't tested any other charge. The valence-band top is the perfect cell's highest level, moved by r²SCAN's step from its k-point to the true top, and the gap of 4.5 eV is HSE06's by our DFT code. These values leave out spin–orbit coupling, which narrows the ground state's gap by 0.04 eV.", "As the Fermi level rises through the gap, the defect's charge goes from +1 to −1. (+1/−1) lies 1.83 eV above the valence-band top and 2.72 eV below the conduction-band bottom. It takes more than one electron at once (negative U), and there the charge 0 lies 0.45 eV higher.", "Counting from the valence-band top, the study from r²SCAN+rVV10's energies, in the same gap, has (+1/−1) at 1.78 eV.", "At a charge of −1, it has 4 O at 2.01 to 2.34 Å, where Te had 4 O at 1.90 to 2.26 Å. At a charge of +1, it has 6 O at 1.93 to 2.09 Å, where Te had 4 O at 1.90 to 2.26 Å, and one O atom has moved 1.0 Å towards the defect's site.", "HSE06 often makes so wide a gap too narrow, by a few tenths of an eV or, in the widest, by over 2 eV, so levels may lie further from one edge or both than is given, and one just inside the true gap may be missed."], "on_the_method": {"known_error": "Twenty donors' levels were 0.13 eV from measured ones on average, but the eight deeper than 0.1 eV were 0.3 off and the worst 1.2."}}, "run_times": {"this_property": ["Our DFT code, r²SCAN single point, 2 runs (20 atoms): 11 s (45 k-points) and 34 s (144 k-points) on 4 vCPUs (Intel Xeon).", "Our DFT code, r²SCAN single point with band energies, 2 runs (20 atoms, 45 k-points): 14 s (bands at 47 k-points) and 17 s (bands at 64 k-points) on 16 vCPUs (AMD EPYC).", "Our DFT code, r²SCAN single point with band energies, 2 runs (20 atoms): 16 s (72 k-points, bands at 4 k-points) and 23 s (45 k-points, bands at 10 k-points) on 4 vCPUs (AMD EPYC).", "Our DFT code, HSE06 single point with band energies (20 atoms, 24 k-points, bands at 4 k-points): 1.8 min on 16 vCPUs (AMD EPYC).", "Our DFT code, r²SCAN DFPT Γ-point phonons, permittivity and Born charges with their ground state (20 atoms, 45 k-points, further k-points of its own for the field's response): 56 s on 16 vCPUs (AMD EPYC).", "pydefect, finite-size charge corrections, 18 runs: 2 to 4 s each on 4 vCPUs, summing to 42 s.", "Its runs, timed or not, include those on the perfect crystal, and the semilocal search for the defect's structures."]}}